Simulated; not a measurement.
{"formula": "CsK2HgF6", "space_group": "P2_1/c", "property": "magnetic ground state among collinear orders", "method": {"name": "r²SCAN", "program": "dft", "known_error": "On insulators without a U in our tests, it told rightly whether a magnet has a net moment or is an antiferromagnet in 124 of 135, missed measured ordered moments by 0.4 μB on average, and gave an order to 9 of 22 that really have none. Its competing phases and elements may have used any of our builds. Put on one zero, their energies agreed within 0.13 meV per atom in nine of ten, but about one magnetic run in fifty ended in another state."}, "notes": ["The moments are spins alone, and a site's is that within a sphere whose radius is about 0.4 of its atom's shortest bond.", "A label such as F1 counts that element's sites, in the structure's order.", "The values with spin–orbit coupling rest on a further run, with no atom moved and the spins started along c. All the others leave it out."], "caution": "Some of these results are doubtful; see the notes after them.", "values": {"magnetic_order": "antiferromagnetic", "kind_of_order_is_decided_in_this_method": true, "net_moment_μB_per_formula_unit": 0.0, "site_moments_μB": {"Hg": [0.34, -0.34], "F1": [0.16, -0.16], "F3": [0.17, -0.17]}, "with_spin_orbit": {"sizes_of_spin_moments_μB": {"Hg": 0.34, "F": {"from": 0.01, "to": 0.16}}}, "without_it_on_the_same_k_points": {"sizes_of_spin_moments_μB": {"Hg": 0.34, "F": {"from": 0.01, "to": 0.17}}}, "list_of_orders": [{"order": "the ground state's order (spins opposed in 1/3 of the Hg–Hg pairs at 6.42 Å, all at 6.69 Å and none at 6.98 Å)", "energy_meV_per_magnetic_atom": -1.1}, {"order": "spins opposed in 1/3 of the Hg–Hg pairs at 6.42 Å, half at 6.69 Å and all at 6.98 Å", "energy_meV_per_magnetic_atom": -1.0}, {"order": "spins opposed in 2/3 of the Hg–Hg pairs at 6.42 Å, half at 6.69 Å and none at 6.98 Å", "energy_meV_per_magnetic_atom": -0.9}, {"order": "spins opposed in all of the Hg–Hg pairs at 6.42 Å, none at 6.69 Å and none at 6.98 Å", "energy_meV_per_magnetic_atom": -0.8}, {"order": "parallel spins", "energy_meV_per_magnetic_atom": 0}]}, "structure": {"cell": {"a": 6.42, "b": 6.976, "c": 10.796, "beta": 123.05}, "sites": [["Cs", "2a", 0, 0, 0], ["K", "4e", 0.2058, 0.0343, 0.7263], ["Hg", "2d", 0.5, 0, 0.5], ["F", "4e", 0.2055, 0.1499, 0.4839], ["F", "4e", 0.1956, 0.7415, 0.8656], ["F", "4e", 0.4409, 0.1272, 0.3059]], "relaxed_in": "r²SCAN", "starting_structure": "a calculated one from the Alexandria database"}, "ground_state": {"method": "r²SCAN", "program": "dft", "energy_above_hull_meV_per_atom": 31}, "notes_on_the_results": {"notes": ["By their coarse meshes of k-points, the list's energies can be several meV off.", "Spins are opposed in 1/3 of the Hg–Hg pairs at 6.42 Å and in all at 6.69 Å. The spins form alternating (100) layers, 5.4 Å apart. With its spins parallel, the net moment is 1.00 μB per formula unit, which counts the spin outside the spheres too.", "This is the lowest state found from nine collinear starts. The list's distances and energies, per Hg, are from rougher runs with fewer k-points, on the structure relaxed from parallel spins. With the full k-points, and relaxed only where that promised a gain, this state lies 1.1 meV per Hg below parallel spins. Relaxing this order promised next to no gain, so its structure is the one to which the parallel start relaxed. The list leaves out further states, from +0.1 up.", "In r²SCAN, a gap as narrow as this crystal's is often half the real one, or less."]}}